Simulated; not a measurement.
{"formula": "Sr2Ca3Ag2", "space_group": "C2/m", "property": "surface energy and work function", "of": {"face": "(2 0 -1)", "terminations": ["Sr, with Sr at 0.21 Å beneath it as cut", "Ca, with Ag at 0.59 Å, Ca at 1.18 Å and Ag at 1.78 Å beneath it as cut"]}, "method": {"name": "r²SCAN on a slab", "program": "dft", "known_error": "In our r²SCAN tests, work functions were 0.2 eV too low on average and up to 0.7 (37 faces of 16 crystals), and five elements' mean surface energies within 21% of measurement; compounds' are untested."}, "notes": ["The surface stress is rough: in our test on one face of a metal, it went from 0.8 to 1.9 N/m with the mesh and the thickness.", "The cut breaks 15.1 Sr–Ca (4.05 to 4.09 Å), 10.1 Sr–Ag (3.33 to 4.17 Å) and 2.5 Ca–Ca (4.04 Å) bonds per nm², for the two new faces together.", "The slab's two sides differ, so its energy and stress are their means, and any pair of numbers is in the order of the terminations.", "The slab is bare and stoichiometric. A learned potential (PET-OMat) chose its cut and starting positions, from which r²SCAN relaxed it, with its middle held. A reconstruction may have been missed, and no other thickness was tried."], "structure": {"cell": {"a": 13.303, "b": 4.312, "c": 9.798, "beta": 115.07}, "sites": [["Sr", "4i", 0.3414, 0, 0.1994], ["Ca", "2a", 0, 0, 0], ["Ca", "4i", 0.1244, 0, 0.4332], ["Ag", "4i", 0.3401, 0, 0.7732]], "relaxed_in": "r²SCAN", "starting_structure": "a calculated one from the Alexandria database", "slab": {"atoms": 21, "thickness_A": 19.2, "surface_cell": {"a": 4.31, "b": 9.47, "gamma": 76.8}}}, "values": {"mean_surface_energy_J_per_m2": 0.49, "work_function_eV": [2.61, 2.81], "mean_tensile_surface_stress_averaged_over_directions_N_per_m": 0.2, "outer_atoms_move_out_from_slab_middle_A": [{"Sr": -0.21}, {"Ca": -0.13}]}, "ground_state": {"method": "r²SCAN", "program": "dft", "energy_above_hull_meV_per_atom": 18, "magnetic_order": "none"}, "notes_on_the_results": {"notes": ["Another cut of this face gives 0.49 J/m²."]}, "run_times": {"this_property": ["The learned potential PET-OMat, first guess at the structure, which DFT may not use (7 atoms): 10 s on 4 vCPUs (AMD EPYC).", "The learned potential PET-OMat, screening and relaxations of candidate slabs, 3 runs (at most 112 atoms): from 20 s (1 face) to 2.5 min (14 faces) on 16 vCPUs (AMD EPYC), summing to 3.7 min.", "r²SCAN relaxation in a fixed cell, 6 runs (cell with vacuum): from 31 s (28 atoms, 27 k-points, 4 steps) to 64 s (42 atoms, 18 k-points, 4 steps) on 16 vCPUs, summing to 4.9 min.", "r²SCAN single point, 11 runs: from 18 s (7 atoms, 858 k-points) to 99 s (21 atoms, 78 k-points, cell with vacuum) on 16 vCPUs, summing to 10 min.", "Together these used 5.1 vCPU-hours.", "These runs were for 6 cuts of its faces together."]}}